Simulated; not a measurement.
{"material": "Fm-3m Cu(111) on P6₃/mcm Ta₅N₆(0001)", "family": "joints between two conductors", "design": {"substrate": "Ta5N6", "film": "Cu", "fit": 1}, "method": "One abrupt interface between two stoichiometric slabs in vacuum, at 0 K, with the film strained to the substrate. Indices are on the axes of each space group's standard setting. Each crystal was relaxed beforehand in r²SCAN+rVV10 in VASP. The learned potential PET-MAD ranked its faces and endings, and with D3 chose the arrangement, and but for magnetic metals and some other magnets set the film's thinning and inner displacements and each slab's far face, which DFT holds as they are. r²SCAN+rVV10 in our DFT code (PAW, 480 eV, dipole correction) relaxed up to 6 Å on each side of the interface, and the same atoms of each slab alone, for up to three pairs of endings. The values are those of the pair with the highest work of separation less the cost of its two cuts, which is the potential's less what the bare slabs gain in DFT.", "check_against_measurements": {"summary": "The works were compared with published values for 30 pairs. The 6 pairs of solid elements, whose values rest on estimated surface energies, were 0.27 J/m² off (root mean square), but the 24 of a metal on a carbide, nitride or boride, mostly measured as liquid drops and then raised by 28% (the median by which the solid metals' calculated surface energies exceed their liquids' measured surface tensions), were 1.3 J/m² too high on average, and their differences hardly beat predicting none (1.15 against 1.26 J/m²). The work functions of 41 faces, nearly all of elements, were 0.31 eV off, and 0.11 eV too low on average. Works between other compounds, and the distance, are unchecked. About a fifth of the library was added after this comparison: most of its magnets, ordered alloys and semimetals, every crystal of over 24 atoms, and those with Pr, Nd or a noble gas.", "properties": {"work of separation": {"bar": "missed, with an error in a change of 1.18 J/m², against a bar of 0.45 and 1.44 for predicting no change", "least_change_taken_as_resolved": "1.45 J/m²"}, "contact potential": {"bar": "missed, with an error in a change of 0.41 eV, against a bar of 0.30 and 0.82 for predicting no change", "least_change_taken_as_resolved": "0.45 eV"}}}, "warnings": ["Nothing tests how far the two crystals would react in time, or whether this interface could be grown. Other faces, endings or oxygen contents can give very different values."], "substrate": {"formula": "Ta5N6", "space_group": "P6_3/mcm", "lattice_lengths_A": [5.175, 5.175, 10.404], "face": "(0001)", "cells_in_the_ending": 1, "outer_planes_before_relaxing": "Ta, N₃ at 1.3 Å, Ta₃ at 2.6 Å (the cut goes through a plane of Ta₂, and leaves it partly filled, with Ta)", "on_the_relaxed_bare_face": "each element's outermost atom lies at a depth of 0.0 Å for Ta and 0.9 Å for N", "bare_work_function_eV": 3.98}, "film": {"formula": "Cu", "space_group": "Fm-3m", "lattice_lengths_A": [3.569, 3.569, 3.569], "face": "(111)", "cells_in_the_ending": 1, "outer_planes_before_relaxing": "Cu, Cu at 2.1 Å", "note": "The lattice lengths are the unstrained crystal's, and the bare levels the strained film's.", "bare_work_function_eV": 4.79}, "fit": "4 cells of Cu(111) on 1 of Ta₅N₆(0001), with [01-1] along [11-20], in 23.2 Å² and 57 atoms; the film is strained by +2.5% and +2.5% in the plane and −1.7% along its normal", "values": {"work_of_separation_J_per_m2": 2.71, "shortest_distance_across_A": 2.68, "contact_potential_eV": 0.81}, "standard_errors": {}, "definitions": {"work_of_separation_J_per_m2": "The energy to part the interface into two relaxed slabs, with the film still strained.", "shortest_distance_across_A": "The shortest distance between an atom of the substrate and one of the film.", "contact_potential_eV": "The film's work function less the substrate's, on the bare faces that join."}, "search": ["the learned potential PET-MAD, with D3's dispersion, relaxed 32 placings, and has a work of separation of 2.76 J/m² for this one", "Ta₅N₆ ends, before relaxing and in one cell of its face, in Ta, N₃ at 1.3 Å, Ta₃ at 2.6 Å (the cut goes through a plane of Ta₂, and leaves it partly filled, with Ta)"], "other_endings": [], "bonding": "shortest distance across 2.68 Å (Cu–Ta, the film's atom first); contacts within 1.17 times their covalent radii and 0.7 Å of both atoms' shortest: Cu–Ta 12.9 per nm² at 2.68–2.78 Å", "structure": {"cell_A": [[5.175, 0.0, 0.0], [-2.587, 4.482, 0.0], [0.0, 0.0, 40.32]], "symbols": "Ta N N N Ta Ta Ta N N N Ta Ta N N N Ta Ta Ta N N N Ta Ta N N N Ta Ta Ta N N N Ta Cu Cu Cu Cu Cu Cu Cu Cu Cu Cu Cu Cu Cu Cu Cu Cu Cu Cu Cu Cu Cu Cu Cu Cu", "substrate_atoms": 33, "positions_from_the_learned_potential_A": [[2.59, 1.49, 6.54], [4.26, 1.5, 7.45], [1.75, 2.93, 7.45], [1.76, 0.04, 7.45], [-1.71, 3.04, 8.8], [0.9, 4.44, 8.8], [0.81, 1.48, 8.8], [1.75, 0.01, 10.12], [4.29, 1.5, 10.12], [1.73, 2.96, 10.12], [-0.0, 2.98, 11.37], [2.59, 1.49, 11.39], [3.41, 0.0, 12.67], [-1.71, 2.96, 12.67], [0.88, 1.53, 12.67], [-0.84, 1.45, 14.01], [1.68, 0.0, 14.01], [1.75, 3.03, 14.01], [-1.71, 2.96, 15.34], [0.88, 1.53, 15.34], [3.41, 0.0, 15.34], [2.59, 1.49, 16.63], [-0.0, 2.99, 16.63], [4.29, 1.51, 17.87], [1.72, 2.96, 17.86], [1.74, 0.01, 17.87], [-1.72, 3.04, 19.2], [0.9, 4.45, 19.2], [0.81, 1.48, 19.2], [1.77, 0.06, 20.52], [4.24, 1.5, 20.52], [1.75, 2.92, 20.52], [2.58, 1.5, 21.54], [-1.34, 3.6, 33.78], [1.24, 0.61, 31.79], [2.53, 4.35, 29.79], [-1.35, 3.6, 27.8], [1.22, 0.6, 25.78], [2.53, 4.34, 23.68], [2.54, 1.35, 33.78], [2.54, 2.85, 31.79], [1.24, 2.11, 29.79], [2.53, 1.36, 27.77], [2.54, 2.87, 25.79], [1.24, 2.11, 23.81], [1.24, 3.6, 33.78], [3.83, 0.61, 31.79], [-0.05, 4.35, 29.79], [1.24, 3.6, 27.8], [3.84, 0.59, 25.78], [-0.06, 4.35, 23.78], [-0.05, 1.35, 33.78], [-0.05, 2.85, 31.79], [3.83, 2.11, 29.79], [-0.06, 1.36, 27.79], [-0.05, 2.86, 25.81], [3.84, 2.11, 23.82]], "relaxed_positions_A": [[2.59, 1.49, 6.54], [4.26, 1.5, 7.45], [1.75, 2.93, 7.45], [1.76, 0.04, 7.45], [-1.71, 3.04, 8.8], [0.9, 4.44, 8.8], [0.81, 1.48, 8.8], [1.75, 0.01, 10.12], [4.29, 1.5, 10.12], [1.73, 2.96, 10.12], [-0.0, 2.98, 11.37], [2.59, 1.49, 11.39], [3.41, 0.0, 12.67], [-1.71, 2.96, 12.67], [0.88, 1.53, 12.67], [-0.84, 1.45, 14.01], [1.68, 0.0, 14.01], [1.75, 3.03, 14.01], [-1.71, 2.96, 15.34], [0.88, 1.53, 15.34], [3.41, 0.0, 15.34], [2.59, 1.49, 16.65], [-0.0, 2.99, 16.59], [4.29, 1.51, 17.82], [1.72, 2.97, 17.82], [1.75, 0.01, 17.83], [-1.72, 3.05, 19.17], [0.91, 4.44, 19.17], [0.8, 1.47, 19.17], [1.77, 0.05, 20.47], [4.24, 1.52, 20.47], [1.74, 2.92, 20.47], [2.58, 1.5, 21.51], [-1.32, 3.58, 33.8], [1.27, 0.59, 31.81], [2.56, 4.33, 29.81], [-1.32, 3.59, 27.8], [1.23, 0.6, 25.77], [2.53, 4.35, 23.68], [2.56, 1.34, 33.8], [2.56, 2.83, 31.81], [1.27, 2.09, 29.81], [2.56, 1.35, 27.78], [2.54, 2.87, 25.78], [1.24, 2.12, 23.79], [1.27, 3.58, 33.8], [3.86, 0.59, 31.81], [-0.03, 4.33, 29.81], [1.26, 3.59, 27.8], [3.85, 0.6, 25.77], [-0.07, 4.36, 23.76], [-0.02, 1.34, 33.8], [-0.02, 2.83, 31.81], [3.85, 2.09, 29.81], [-0.03, 1.35, 27.79], [-0.05, 2.86, 25.79], [3.83, 2.11, 23.8]], "largest_force_eV_per_A": 0.058}, "run_times": ["structure search with the learned potential PET-MAD and D3 (57 atoms): 92 s on 16 vCPUs (AMD EPYC).", "r²SCAN+rVV10 relaxation of a slab in our DFT code, 2 runs (24 to 57 atoms): 54 to 164 s each on 16 vCPUs (AMD EPYC, Intel Xeon).", "r²SCAN+rVV10 single point of a slab in our DFT code, 2 runs (24 to 57 atoms): 27 to 166 s each on 16 vCPUs (AMD EPYC, Intel Xeon).", "r²SCAN+rVV10 relaxation of a slab in our DFT code (33 atoms): 85 s on 16 vCPUs (AMD EPYC).", "r²SCAN+rVV10 single point of a slab in our DFT code (33 atoms): 87 s on 16 vCPUs (AMD EPYC)."]}